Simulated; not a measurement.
{"formula": "Ni6Ge2P", "space_group": "P-62m", "property": "relaxed structure and formation energy", "method": {"name": "r²SCAN", "program": "dft", "known_error": "On alloys and other crystals with few anions or none in our tests, it missed measured formation enthalpies by 0.05 eV per atom and volumes by 1.5% on average. Its competing phases and elements may have used any of our builds. Put on one zero, their energies agreed within 0.13 meV per atom in nine of ten, but about one magnetic run in fifty ended in another state."}, "notes": ["A learned potential took the relaxation's first steps, and DFT finished it. No distortion of lower symmetry was looked for, except any that an order of spins or orbitals brings, so the crystal may be unstable against one.", "The hull is built from a list of measured and predicted phases of these elements, in the same method. Most of those were relaxed by a learned potential and then loosely by DFT, which in a few left the potential's cell as it was.", "In our tests the cohesive energies of 22 transition metals missed by 0.4 eV per atom on average, and a compound carries its elements' errors in proportion.", "The states at the Fermi level are averaged over about 0.1 eV.", "A label such as Ni1 counts that element's sites, in the structure's order.", "The formation energy is relative to ferromagnetic fcc Ni, diamond Ge and black P (measured enthalpies usually start from red P or else from white P, which lies higher).", "Our list of phases has no other structure of this formula, so none was compared.", "The relaxed crystal is itself among the listed phases, one from the Materials Project."], "values": {"formation_energy_eV_per_atom": -0.383, "energy_above_hull_meV_per_atom": 0, "cohesive_energy_eV_per_atom": 4.72, "band_gap_eV": 0.0, "states_at_fermi_level_per_eV_per_atom": 0.21, "unenhanced_sommerfeld_coefficient_mJ_per_K2_per_mol_of_atoms": 0.51, "density_g_per_cm3": 8.5, "volume_Å3_per_atom": 11.46, "magnetic_order": "none", "dimensions_of_bonding": 3, "is_polar": false, "nearest_neighbours_Å": {"Ni–P": 2.22, "Ni–Ge": 2.32}, "neighbours": {"Ni1": "2 P at 2.22 Å, 2 Ge at 2.32 Å and 8 Ni (4 at 2.61, 2 at 2.64 and 2 at 2.74 Å)", "Ni2": "1 P at 2.35 Å, 4 Ge at 2.48 Å and 6 Ni (4 at 2.61 and 2 at 2.74 Å)", "Ge": "9 Ni (3 at 2.32 and 6 at 2.48 Å)", "P": "9 Ni (6 at 2.22 and 3 at 2.35 Å) [PNi₉ tricapped trigonal prism]"}, "shortest_distances_of_other_pairs_Å": {"Ge–Ge": 3.21}, "lowest_mixture_of_other_formulas": [{"formula": "Ni5GeP", "space_group": "P4/mmm", "share_of_atoms": 0.778, "formation_energy_eV_per_atom": -0.394, "structure_is_from": "Alexandria"}, {"formula": "NiGe", "space_group": "Pnma", "share_of_atoms": 0.222, "formation_energy_eV_per_atom": -0.263, "structure_is_from": "the Materials Project"}], "energy_above_that_mixture_meV_per_atom": -18}, "structure": {"cell": {"a": 6.088, "c": 3.214}, "sites": [["Ni", "3f", 0.2506, 0, 0], ["Ni", "3g", 0.6148, 0, 0.5], ["Ge", "2c", "1/3", "2/3", 0], ["P", "1b", 0, 0, 0.5]], "relaxed_in": "r²SCAN", "before_relaxation": {"source": "a calculated one from the Materials Project", "space_group": "P-62m", "cell": {"a": 6.073, "c": 3.232}, "sites": [["Ni", "3f", 0.2507, 0, 0], ["Ni", "3g", 0.6158, 0, 0.5], ["Ge", "2c", "1/3", "2/3", 0], ["P", "1b", 0, 0, 0.5]]}}, "notes_on_the_results": {"notes": ["No lower state came from starting with parallel spins."]}, "run_times": {"relaxation_and_ground_state": ["The learned potential PET-OMat, first guess at the structure, which DFT may not use (9 atoms): 7 s on 4 vCPUs (Intel Xeon).", "r²SCAN single point, 5 runs (9 atoms): from 9 s (112 k-points, spin-polarised) to 17 s (960 k-points) on 4 vCPUs (AMD EPYC), summing to 65 s.", "r²SCAN relaxation (9 atoms, 432 k-points, 9 steps): 25 s on 4 vCPUs (AMD EPYC).", "r²SCAN single point with band energies (9 atoms, 588 k-points, bands at 196 k-points): 28 s on 4 vCPUs (AMD EPYC).", "Together these used 8.3 vCPU-minutes."]}}